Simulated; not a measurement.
{"formula": "Cu2HgSiTe2S2", "space_group": "C2", "property": "second-order optical susceptibility", "method": {"name": "r²SCAN perturbation theory to third order, for the electrons at low frequency with the ions held", "program": "The DFT code, with our own scripts for the figures over directions", "known_error": "The error of these figures isn't known, since our tests against measurement counted no such run."}, "notes": ["The response has local fields but no excitons, and keeps r²SCAN's own gap, which is about 0.4 eV on its k-mesh, though a mesh can miss the band edges.", "Copper's filled 3d levels lie too high in r²SCAN, which often makes the gap far too narrow, so the electrons' response may be several times too large.", "The values leave out spin–orbit coupling.", "The remaining notes are on the crystal's structure and ground state.", "r²SCAN puts Cu's and Ag's filled d levels too high, so such a compound's gap is typically 0.6 to 1.1 eV too narrow, and can close."], "caution": "Some of these results are doubtful; see the notes after them.", "structure": {"cell": {"a": 12.314, "b": 5.816, "c": 5.8, "beta": 116.01}, "sites": [["Cu", "4c", 0.2499, 0, 0.3033], ["Hg", "2a", 0, 0.5007, 0], ["Si", "2b", 0, 0.0482, 0.5], ["Te", "4c", 0.1412, 0.7927, 0.861], ["S", "4c", 0.1261, 0.2376, 0.4032]], "relaxed_in": "r²SCAN", "starting_structure": "a calculated one from the Open Quantum Materials Database"}, "values": {"powder_d_pm_per_V": null, "largest_d_with_pump_and_harmonic_polarised_alike_pm_per_V": null}, "ground_state": {"method": "r²SCAN", "program": "dft", "energy_above_hull_meV_per_atom": 76, "magnetic_order": "none"}, "notes_on_the_results": {"notes": ["This run failed a check, so its figures are only in these notes, as calculated, and aren't given as values. In r²SCAN the least direct gap is only 0.39 eV, under our limit of 0.7 eV, below which a response of third order depends strongly on the gap, and may not be converged.", "d = χ⁽²⁾/2 in pm/V, with x along a, y along b and z normal to both: d₂₃ = −194, d₁₆ = +84.3, d₁₄ = −67.6, d₂₂ = −19.3, and symmetry gives the rest.", "Kurtz and Perry's root mean square over orientations, as for a powder, is 142 pm/V. With the pump and its harmonic polarised alike, d reaches 245 pm/V, at θ = 38° from z and φ = 73° from x.", "The electrons' refractive index at low frequency is 3.211 for light polarised at θ = 72° from z and φ = 180° from x; 3.340 at θ = 18° from z and φ = 0° from x; 3.357 along b (x lies along a, and z is normal to a and b). Miller's ratio, the powder's d over the cube of the mean susceptibility of 9.91, is 0.146 pm/V. The run bounds its own numerical error at 0.48 pm/V in an entry of d."]}, "run_times": {"this_property": ["r²SCAN DFPT Raman tensors and χ⁽²⁾ with their ground state (8 atoms, 4×4×4 k-mesh, 7×7×7 k-mesh for the density and further k-points of its own for the field's response): 24 min on 16 vCPUs (AMD EPYC)."]}}